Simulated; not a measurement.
{"formula": "Ag10Si3S11", "space_group": "P-1", "property": "point defect", "of": {"defect": "interstitial S"}, "method": {"name": "HSE06 supercell at one k-point, with the atoms held where r²SCAN left them after a search in PBEsol, and corrected for its size", "program": "VASP 6.6.1, with our DFT code for the band gap and the permittivities, and pydefect 0.10.1 for the correction"}, "notes": ["Charges from +2 to −2 were calculated, in a supercell of 96 atoms whose images lie 12.8 Å apart. There, at one mean-value k-point, away from Γ, VASP relaxed 17 defect structures with PBEsol, and then, with r²SCAN, the best at each charge that the defect held. A relaxation stops, often at its first step in the second functional, once it is predicted to gain under 4 meV more in the first or 8 meV in the second, and that gain is counted. One that runs out of steps may have up to 50 meV left. The size correction (after Kumagai and Oba) uses a static permittivity of 11.3 to 14.7 by axis.", "Each charge's spin was chosen at a k-point that splits degenerate levels, and in PBEsol unless another came close there, so a higher one may be the true one. Only its likeliest places were calculated, so a lower one may have been missed. Only the nearest neighbours are listed, so longer bonds may be left out.", "The remaining notes are on the crystal's structure and ground state.", "r²SCAN puts Cu's and Ag's filled d levels too high, so such a compound's gap is typically 0.6 to 1.1 eV too narrow, and can close."], "caution": "Some of these results are doubtful; see the notes after them.", "structure": {"cell": {"a": 6.433, "b": 12.389, "c": 13.569, "alpha": 68.7, "beta": 80.06, "gamma": 79.15}, "sites": [["Ag", "2i", 0.0087, 0.2668, 0.3129], ["Ag", "2i", 0.0588, 0.687, 0.4706], ["Ag", "2i", 0.1143, 0.9625, 0.6534], ["Ag", "2i", 0.2051, 0.5852, 0.0357], ["Ag", "2i", 0.2349, 0.4007, 0.8316], ["Ag", "2i", 0.2864, 0.8375, 0.1225], ["Ag", "2i", 0.2851, 0.3615, 0.6297], ["Ag", "2i", 0.3278, 0.0234, 0.9009], ["Ag", "2i", 0.3916, 0.9674, 0.2989], ["Ag", "2i", 0.3367, 0.7308, 0.8108], ["Si", "2i", 0.1938, 0.1793, 0.0639], ["Si", "2i", 0.3024, 0.5137, 0.3021], ["Si", "2i", 0.4845, 0.2094, 0.4604], ["S", "2i", 0.0168, 0.5258, 0.6647], ["S", "2i", 0.0312, 0.3285, 0.1049], ["S", "2i", 0.1053, 0.0175, 0.1782], ["S", "2i", 0.1111, 0.2021, 0.911], ["S", "2i", 0.1945, 0.8639, 0.5141], ["S", "2i", 0.285, 0.1564, 0.609], ["S", "2i", 0.3232, 0.6796, 0.3084], ["S", "2i", 0.3954, 0.1718, 0.3365], ["S", "2i", 0.4704, 0.4962, 0.1577], ["S", "2i", 0.4705, 0.8186, 0.9456], ["S", "2i", 0.4819, 0.3963, 0.4295]], "relaxed_in": "r²SCAN", "starting_structure": "a calculated one from the Materials Project"}, "values": {"host_band_gap_eV": 2.01, "stable_charges": [0], "further_charges_may_be_stable": true, "transition_levels": []}, "ground_state": {"method": "r²SCAN", "program": "our DFT code", "energy_above_hull_meV_per_atom": 0, "magnetic_order": "none"}, "notes_on_the_results": {"notes": ["VASP then ran HSE06 on three of the defect's structures and on the perfect cell, with the atoms held. Those are the states that were stable in r²SCAN or might become so, and the hybrid hasn't tested any other charge. The valence-band top is the perfect cell's highest level, moved by r²SCAN's step from its k-point to the true top, and the gap of 2.0 eV is HSE06's by our DFT code.", "A carrier is widely spread in the hybrid. In so small a cell its exchange with itself and the size correction then make its level too deep, so that isn't settled.", "A charge of +1 isn't counted, since its last carriers are probably the band's own, which only so small a cell holds near the defect.", "As the Fermi level rises through the gap, the defect's charge seems to go from +1 to 0. (+1/0) isn't settled, and came out 0.01 eV above the valence-band top and 2.00 eV below the conduction-band bottom. No negative state was found to be stable in the gap (though the crossing (0/−2) lies only 0.06 eV inside the conduction band).", "Counting from the valence-band top, the study from r²SCAN's energies, in the same gap, has (0/−2) unsettled at 1.96 eV.", "At a charge of 0, it has 1 S at 2.09 Å and 1 Ag at 2.36 Å, and one S atom has moved 0.8 Å away from it. At a charge of +1, with one unpaired electron, it has 1 S at 2.08 Å and 1 Ag at 2.36 Å, and one S atom has moved 0.8 Å away from it.", "At a charge of +1 a carrier has a wide orbital, which in so small a cell gains up to 0.07 eV too much by exchange with itself, so it may be bound that much less.", "The remaining notes are on the crystal's structure and ground state.", "The crystal's relaxation moved far from the starting structure."], "on_the_method": {"known_error": "This sort of defect wasn't checked systematically, but donors' levels deeper than 0.1 eV were 0.3 eV from measured ones on average, and anion vacancies' 0.5 eV."}}, "run_times": {"this_property": ["Our DFT code, r²SCAN single point (48 atoms, 12 k-points): 7 s on 16 vCPUs (AMD EPYC).", "Our DFT code, HSE06 single point with band energies (48 atoms, 6 k-points, bands at 1 k-point): 4.8 min on 32 vCPUs (Intel Xeon).", "Our DFT code, r²SCAN single point with band energies (48 atoms, 30 k-points, bands at 4 k-points): 61 s on 16 vCPUs (Intel Xeon).", "Our DFT code, r²SCAN DFPT Γ-point phonons, permittivity and Born charges with their ground state (48 atoms, 24 k-points, further k-points of its own for the field's response): 38 min on 16 vCPUs (Intel Xeon).", "Our DFT code, r²SCAN DFPT Γ-point phonons with their ground state (48 atoms, 72 k-points): 70 min on 16 vCPUs (Intel Xeon).", "pydefect, finite-size charge corrections, 26 runs: 2 to 6 s each on 4 vCPUs, summing to 67 s.", "Its runs, timed or not, include those on the perfect crystal, and the semilocal search for the defect's structures."]}}